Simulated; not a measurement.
{"formula": "Li3Ni2F7", "space_group": "Cmc2_1", "property": "orbital make-up of the electronic states", "method": {"name": "r²SCAN+U (U = 2.4 eV on Ni), with Löwdin's projections of the states", "program": "our DFT code", "known_error": "In our tests on eleven compounds of Cr to Ni, VASP's U, which acts on other orbitals than our DFT code's, gave the d states 1 to 9 points more of the valence edge, in one made the lowest empty state another band's, and moved the d states' centre up by up to 0.4 eV and the anion's p down by up to 0.6 in the five where those were compared, while another choice of orbitals often changes a share by 10 to 60% of itself."}, "notes": ["Our DFT code projects the states on free atoms' orbitals, made orthogonal by Löwdin's method, and our own script averages over energy, so counts and shares are approximate.", "A shell's centre is the mean energy of the middle 80% of its filled states, over all its element's atoms, and its marks are the means around their 10% and 90% points. Its count includes its share of the bonds, so a formally empty shell has one too.", "What a shell has below the lowest energy that is counted, as in the 2s bands of N, O and F, is left out, so its count can be short.", "Energies are from the valence-band top, and states are counted down to −12 eV. A shell may have gaps between its marks, so its centre is a mean and needn't be a level. Weight in a distant band can pull a mark far out, and the centre too.", "The U lowers the filled states of the shell that it acts on and raises the empty ones, so these figures depend on its size.", "The shares of the highest filled and the lowest empty state are means over any states that are degenerate with them. Those within 0.3 eV can differ, since a flatter band nearby can outweigh that state.", "The rest of the states lies in shells that aren't named, such as most elements' outer s, or in no orbital, as between the atoms. Most metals' empty p shells aren't projected on, so their neighbours' counts and shares take in part of that weight.", "The remaining notes are on the crystal's structure and ground state.", "In our tests on five chlorides and bromides, the gap in r²SCAN with a U was up to 1.5 eV too narrow. We have tested no fluoride, whose gap may be several eV too narrow.", "r²SCAN+U can choose the wrong magnetic order, or give one to a crystal that really has none."], "structure": {"cell": {"a": 17.853, "b": 5.11, "c": 5.198}, "sites": [["Li", "4a", 0, 0.2427, 0], ["Li", "8b", 0.2031, 0.2775, 0.0867], ["Ni", "8b", 0.1048, 0.2481, 0.5342], ["F", "4a", 0, 0.1143, 0.622], ["F", "8b", 0.075, 0.4139, 0.2023], ["F", "8b", 0.1373, 0.0832, 0.8609], ["F", "8b", 0.2081, 0.3764, 0.4556]], "relaxed_in": "r²SCAN+U (U = 2.4 eV on Ni)", "starting_structure": "a calculated one from the Alexandria database"}, "values": {"filled_shells": {"Ni 3d": {"electrons_per_atom": 8.2, "centre_eV": -1.61, "lower_mark_eV": -4.7, "upper_mark_eV": -0.2}, "F 2p": {"electrons_per_atom": 5.8, "centre_eV": -2.98, "lower_mark_eV": -4.8, "upper_mark_eV": -1.2}}, "shares_within_0.3_eV_of_the_valence_band_top_percent": {"Ni 3d": 69, "F 2p": 30, "the rest": 1}, "shares_within_0.3_eV_of_the_conduction_band_bottom_percent": {"Ni 3d": 88, "F 2p": 9, "the rest": 3}, "shares_of_the_highest_filled_state_percent": {"Ni 3d": 65, "F 2p": 34, "the rest": 1}, "shares_of_the_lowest_empty_state_percent": {"Ni 3d": 88, "F 2p": 7, "the rest": 5}}, "ground_state": {"method": "r²SCAN+U", "program": "our DFT code", "energy_above_hull_meV_per_atom": 25, "magnetic_order": "antiferromagnetic"}, "run_times": {"this_property": ["Our DFT code, r²SCAN+U single point with density of states (24 atoms, 5×5×5 k-mesh, 11×11×11 k-mesh for the density of states, spin-polarised): 3.0 min on 16 vCPUs (AMD EPYC)."]}}